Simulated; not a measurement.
{"formula": "V6PdGe", "space_group": "Pm-3", "property": "optical response and colour of a metal", "method": {"name": "r²SCAN", "program": "dft", "known_error": "In our tests on 21 metals, its reflectance near 633 nm missed the measured one by 4 percentage points in the median, but by 19 to 28 in copper, TiN and AuAl₂, and in an earlier test by 38 in VN."}, "notes": ["The spectrum is that of independent particles, without local fields or spin–orbit coupling. The free electrons' damping isn't calculated, but taken as 0.1 eV. The transitions between bands are smeared by 0.1 eV, and their lifetimes, which would smooth peaks and dips, are left out.", "A reflectance is a flat surface's at normal incidence, and the colour is that of its mirror reflection in daylight. They and ε are means over polarisations. The film is free-standing and has that mean ε, and the sunlight is AM1.5G. The sphere is far smaller than the wavelength, and a value for a range is a mean over photon energy.", "These are the figures of the magnetic order that is given, and can change much with that order. The plasma energy and colour can be far off if the moments are false. Its magnetic order, with its orbitals, has less symmetry than the structure, and so adds to any difference between polarisations. Domains, or warmth, would average that part out.", "The lowest plasmon is taken as the first energy at which ε₁ rises through zero with an ε₂ under 2, or under 5 if that zero is sharp. The strongest peak of energy loss can lie far higher. Over 8 eV ε₁ often grazes zero, so the plasmon can be many eV wide, and another zero could have counted. Its energy hasn't been tested against measurement.", "The remaining notes are on the crystal's structure and ground state.", "r²SCAN can give a metal moments that are too large, or that the real one lacks, and can choose the wrong order."], "caution": "The crystal's structure or ground state is in some doubt; see the notes after the results.", "structure": {"cell": {"a": 4.789}, "sites": [["V", "6f", 0.2507, 0, 0.5], ["Pd", "1a", 0, 0, 0], ["Ge", "1b", 0.5, 0.5, 0.5]], "relaxed_in": "r²SCAN", "starting_structure": "a calculated one, made by putting other elements into a structure from the Materials Project or the Crystallography Open Database and relaxing it with the learned potential PET-OMat"}, "values": {"unscreened_plasma_energy_of_free_electrons_eV": 1.94, "polarisation_of_plasmon_and_onset": "in the direction in which the crystal conducts best", "lowest_plasmon_eV": 17.82, "interband_onset_eV": null, "reflectance_percent": {"450 nm": 58, "550 nm": 62, "633 nm": 63, "650 nm": 64}, "permittivity_at_633_nm": {"ε1": -4.7, "ε2": 32}, "interband_ε2": {"0.5 eV": 95, "0.75 eV": 58, "1 eV": 48, "1.25 eV": 52, "1.5 eV": 48, "2 eV": 31, "3 eV": 19, "5 eV": 8.9}, "plasmonic_quality_−ε1/ε2_at_633_nm": 0.15, "colour_CIELAB": {"L*": 83, "a*": 0, "b*": 3, "C*": 3}, "sunlight_absorbed_by_an_opaque_piece_percent": 36, "daylight_through_a_10_nm_film_percent": 15, "width_of_hyperbolic_range_eV": null, "absorption_of_a_small_sphere_in_water_um2_per_um3": {"400 to 700 nm": 11, "700 to 1350 nm": 3.0}, "mean_interband_ε2_from_800_to_2500_nm": 56}, "ground_state": {"method": "r²SCAN", "program": "dft", "energy_above_hull_meV_per_atom": 28, "magnetic_order": "antiferromagnetic"}, "notes_on_the_results": {"notes": ["The DFT code found the electrons' ground state again for the spectrum, with its own PAW datasets, at the structure that an earlier build had relaxed. The spectrum's ε₁ includes, at each photon energy, the part from the empty bands above those that are summed, and from the atoms' cores where their datasets allow that.", "The free electrons' plasma energy is 1.94 eV (2.1 at 55° from b, 1.9 at 38° from c and 1.9 at 38° from b). The plasmon is given for light polarised in the direction in which the crystal conducts best. That polarisation's ε₁ first rises through zero at 0.75 eV, but with an ε₂ of 59 that is too damped to count as a plasmon. The lowest zero that is sharp, or has little loss, is the plasmon at 17.82 eV.", "For light polarised in the direction in which the crystal conducts best, the ε₂ of the transitions between bands is already over 1 at 0.3 eV, the lowest energy that is looked at, so no onset is given. A clear window, in which it stays under 1 just above the plasmon, is looked for only where the plasmon lies under 5 eV.", "At 633 nm, depending on the polarisation, the reflectance runs from 61 to 65%, a contrast of 3 points by the unrounded values.", "The absorption of a small sphere of it in water has no strong, clear peak between 0.5 and 5 eV, but rises to 59 μm² per μm³ by 5 eV. The sphere's plasmon needs ε₁ near −3.5 and a small ε₂.", "From 0.3 eV, the lowest energy that is looked at, to 0.74 eV, ε₁ is negative for one polarisation and positive for another. But to count as hyperbolic it has to be larger in size than ε₂ in both, and no such range is 0.05 eV wide. Within that stretch it comes nearest at 0.30 eV, where ε is −38 + 241i at 55° from a and 18 + 179i at 36° from a.", "The order of its spins splits polarisations that the structure makes alike, so its contrast between polarisations and any hyperbolic range may owe something to that order, and aren't given as values.", "The remaining notes are on the crystal's structure and ground state.", "In its magnetic order, a distortion strains the crystal by up to 0.7% and shifts atoms by up to 0.02 Å, which is averaged out in the structure that is given."]}, "run_times": {"this_property": ["r²SCAN single point with independent-particle optics (8 atoms, 864 k-points, 72 empty bands, k·p interpolation between the k-points, spin-polarised): 3.3 min on 16 vCPUs (Intel Xeon)."]}}